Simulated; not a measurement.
{"formula": "FeBrCl2", "space_group": "Imma", "property": "relaxed structure and formation energy", "method": {"name": "r²SCAN+U+rVV10 (U = 2.5 eV on Fe)", "program": "dft", "known_error": "On oxides and halides with a U in our tests, it missed measured formation enthalpies by 0.03 eV per atom and volumes by 2% on average. Its competing phases and elements may have used any of our builds. Put on one zero, their energies agreed within 0.13 meV per atom in nine of ten, but about one magnetic run in fifty ended in another state."}, "notes": ["A learned potential took the relaxation's first steps, and DFT finished it. No distortion of lower symmetry was looked for, except any that an order of spins or orbitals brings, so the crystal may be unstable against one.", "The hull is built from a list of measured and predicted phases of these elements, in the same method. Most of those were relaxed by a learned potential and then loosely by DFT, which in a few left the potential's cell as it was.", "The energies of the metals with a U, and of O₂, F₂ and Cl₂, each have a shift that is fitted to measured formation enthalpies.", "The formation energy is relative to Fe's fitted energy, solid Br₂ and Cl₂'s fitted energy.", "Its gap is called direct or indirect in the zone of the magnetic cell, which is twice as large as the crystal's primitive cell and folds its bands.", "In our tests on five chlorides and bromides, the gap in r²SCAN with a U was up to 1.5 eV too narrow.", "r²SCAN+U+rVV10 can choose the wrong magnetic order, or give one to a crystal that really has none."], "caution": "Some of these results are doubtful; see the notes after them.", "values": {"formation_energy_eV_per_atom": -0.854, "energy_above_hull_meV_per_atom": 67, "band_gap_eV": 1.01, "gap_is_direct": true, "least_direct_gap_eV": 1.01, "density_g_per_cm3": 3.3, "volume_Å3_per_atom": 25.98, "magnetic_order": "antiferromagnetic", "kind_of_order_is_decided_in_this_method": true, "net_moment_μB_per_formula_unit": 0.0, "dimensions_of_bonding": 1, "is_polar": false, "nearest_neighbours_Å": {"Fe–Br": 2.3, "Fe–Cl": 2.38}, "neighbours": {"Fe": "1 Br at 2.30 Å and 4 Cl at 2.38 Å [FeBrCl₄ square pyramid]", "Br": "1 Fe at 2.30 Å", "Cl": "2 Fe at 2.38 Å (96° apart)"}, "shortest_distances_of_other_pairs_Å": {"Fe–Fe": 3.54}, "lowest_mixture_of_other_formulas": [{"formula": "FeCl3", "space_group": "R-3", "share_of_atoms": 0.667, "formation_energy_eV_per_atom": -1.054, "structure_is_from": "the Materials Project"}, {"formula": "FeBr3", "space_group": "R-3", "share_of_atoms": 0.333, "formation_energy_eV_per_atom": -0.658, "structure_is_from": "the Materials Project"}], "energy_above_that_mixture_meV_per_atom": 67}, "structure": {"cell": {"a": 6.686, "b": 10.129, "c": 6.138}, "sites": [["Fe", "4e", 0, 0.25, 0.1548], ["Br", "4e", 0, 0.25, 0.7804], ["Cl", "8g", 0.25, 0.0935, 0.25]], "relaxed_in": "r²SCAN+U+rVV10 (U = 2.5 eV on Fe)", "before_relaxation": {"source": "a calculated one from the Alexandria database", "space_group": "C2/c", "cell": {"a": 12.383, "b": 8.387, "c": 6.533, "beta": 121.62}, "sites": [["Fe", "4e", 0, 0.0797, 0.25], ["Br", "4e", 0, 0.3536, 0.25], ["Cl", "8f", 0.1486, 0.0363, 0.1115]]}}, "notes_on_the_results": {"notes": ["The crystal's relaxation moved far from the starting structure.", "The crystal's relaxation began in space group C2/c with 8 atoms in the primitive cell, and ended within 0.03 Å of the higher symmetry of space group Imma.", "Through its 1 Br and 4 Cl, Fe shares edges with 2 Fe.", "The strongest bonds, judged by their lengths, form chains, and the shortest contact between those is Br–Br at 3.36 Å.", "Another structure of this formula, one from Alexandria in space group C2/c, lies 4 meV per atom above the crystal, which counts as a tie, and its volume is about 8% larger.", "In its magnetic order, a distortion strains the crystal by up to 0.3%, which is averaged out in the structure that is given.", "Occupations of the d shells' natural orbitals, out of 1 for each spin, with U = 2.5 eV on Fe: Fe, majority 1.00 × 5 and minority 0.29, 0.26, 0.24, 0.17, 0.05."]}, "run_times": {"relaxation_and_ground_state": ["The learned potential PET-OMat, first guess at the structure, which DFT may not use (8 atoms): 8 s on 4 vCPUs (Intel Xeon).", "r²SCAN+U+rVV10 single point, 3 runs (8 atoms): from 12 s (120 k-points, light settings) to 20 s (36 k-points, spin-polarised) on 4 vCPUs (Intel Xeon), summing to 50 s.", "r²SCAN+U+rVV10 single point, 20 runs (spin-polarised): from 4 s (8 atoms, 120 k-points, light settings) to 23 s (32 atoms, 30 k-points, light settings) on 16 vCPUs, summing to 3.4 min.", "r²SCAN+U+rVV10 relaxation, 6 runs (spin-polarised): from 7 s (8 atoms, 120 k-points, 2 steps) to 21 s (16 atoms, 108 k-points, 2 steps) on 16 vCPUs, summing to 85 s.", "r²SCAN+U+rVV10 single point with band energies, 3 runs (16 atoms, 108 k-points, spin-polarised): from 17 s (bands at 24 k-points) to 57 s (bands at 112 k-points) on 16 vCPUs, summing to 91 s.", "Together these used 1.7 vCPU-hours."]}}